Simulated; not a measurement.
{"series": "the In vacancy in a stack of In₀.₅Ga₀.₅P on GaAs(001), by its depth at interface 1, the (001) interface of GaAs under In₀.₅Ga₀.₅P", "what_changes": "its depth, and with it the local bonds and strain, and the potential of any built-in field, which in a glass is an accident of this small cell", "about": "These values are gathered from the members' own records, and the series may have further members that aren't given here. A pair of members is compared in the methods that have both. The methods disagree on it if two put it in opposite orders, each by more than any stated margin, and it's otherwise too close to tell if one is within that margin. Signs are counted likewise. A percentage is null where the mean size is within the margin. Agreement between methods doesn't show that they're right.", "quantities": [{"quantity": "the level +3/+2, in eV over the valence edge of GaAs", "methods_and_checks": ["Plane-wave PAW DFT, with waves that fade out about a cutoff of 510 eV and end at 561, the one k-point (¼, ¼, ¼) and 0.01 eV of Gaussian smearing. The meta-GGA r²SCAN and the screened hybrid HSE06 each relaxed all the atoms, at a fixed lattice. Each cell is a periodic stack of 200 to 350 atoms or so, and a charge's images are corrected for in a model of layered dielectrics. Each charge has the lowest form that a search found near that site with the charge kept at the defect. Where a level lies outside the stack's gap, one of its charges is only metastable, and may lie several eV over a form that gives its carrier to the bands. A layer's band edges are calculated apart, in the same functional on a k-mesh, and lined up by the potential at its inner atoms. They are the bulk material's, and lack a thin layer's confinement, though a monolayer's are those of the lone sheet. A crystal's have r²SCAN's shift from spin–orbit coupling, which nothing else has, and a glass's lie in the tails of its bands. Against 10 measured levels of dangling bonds at Si and SiC under SiO₂, HSE06 was 0.58 eV off on average (28% of the gap). That failed our check, as it did no better between like cases than predicting no change. On Si its +1/0 levels were on average 0.31 eV too low (28%), and its 0/−1 levels 0.13 eV too high (12%). On SiC those of a C adatom over a second-layer C, which may not be the measured centre, were 2.01 eV too high (62%). Against 46 measured levels of main-group defects in bulk crystals, placed in the middle of such stacks' channels, HSE06 gave a value for 43, and was 0.13 eV off on average (7% of the gap). That missed our marks, but beat predicting no change between like cases. Against 24 measured levels of transition metals placed likewise, HSE06 was 0.18 eV off on average (13% of the gap). That passed our check. Against 7 measured valence offsets of heterojunctions, HSE06 was 0.12 eV off on average (23% of their size). That missed our marks, but beat predicting no change between like cases. HSE06's isotropic hyperfine couplings were a median of 22% from 9 measured ones. That missed our marks, but beat predicting no change between like cases."], "members": [{"member": "2.1 Å into the In₀.₅Ga₀.₅P from interface 1, the (001) interface of GaAs under In₀.₅Ga₀.₅P (at In116, which was bonded to four P)", "note": "In HSE06 these two charges are never the lowest together. In HSE06's charge +3, +2, +1 and 0 a neighbouring P has moved into the vacant site and left its own, which makes another defect. So a level between such a charge and another joins two different defects.", "HSE06": 0.13, "HISS": 0.32, "TASK": -0.03, "r²SCAN": -0.13}, {"member": "4.9 Å into the In₀.₅Ga₀.₅P from interface 1, the (001) interface of GaAs under In₀.₅Ga₀.₅P (at In131, which was bonded to four P)", "note": "In HSE06 these two charges are never the lowest together. In HSE06's charge +3, +2, +1, 0 and −1 a neighbouring P has moved into the vacant site and left its own, which makes another defect. So a level between such a charge and another joins two different defects. In charge −1 the atoms ended in different forms in HSE06 and r²SCAN, so part of their difference is one of structure.", "HSE06": 0.07, "HISS": 0.25, "TASK": -0.11, "r²SCAN": -0.18}], "agreement": {"margin": 0.05, "HISS against HSE06": {"on_each_member's_sign": {"agree": 2, "disagree": 0}, "on_each_pair's_order": {"agree": 1, "disagree": 0}, "mean_difference": 0.185, "mean_absolute_difference_as_percent_of_the_mean_size": 185.0, "mean_absolute_difference_in_changes_between_members_as_percent_of_their_mean_size": 16.7}, "TASK against HSE06": {"on_each_member's_sign": {"agree": 0, "disagree": 1, "too_close_to_tell": 1}, "on_each_pair's_order": {"agree": 1, "disagree": 0}, "mean_difference": -0.17, "mean_absolute_difference_as_percent_of_the_mean_size": 170.0, "mean_absolute_difference_in_changes_between_members_as_percent_of_their_mean_size": 33.3}, "r²SCAN against HSE06": {"on_each_member's_sign": {"agree": 0, "disagree": 2}, "on_each_pair's_order": {"agree": 0, "disagree": 0, "too_close_to_tell": 1}, "mean_difference": -0.255, "mean_absolute_difference_as_percent_of_the_mean_size": 255.0, "mean_absolute_difference_in_changes_between_members_as_percent_of_their_mean_size": 16.7}}}, {"quantity": "the level +3/+1, in eV over the valence edge of GaAs", "methods_and_checks": ["Plane-wave PAW DFT, with waves that fade out about a cutoff of 510 eV and end at 561, the one k-point (¼, ¼, ¼) and 0.01 eV of Gaussian smearing. The meta-GGA r²SCAN and the screened hybrid HSE06 each relaxed all the atoms, at a fixed lattice. Each cell is a periodic stack of 200 to 350 atoms or so, and a charge's images are corrected for in a model of layered dielectrics. Each charge has the lowest form that a search found near that site with the charge kept at the defect. Where a level lies outside the stack's gap, one of its charges is only metastable, and may lie several eV over a form that gives its carrier to the bands. A layer's band edges are calculated apart, in the same functional on a k-mesh, and lined up by the potential at its inner atoms. They are the bulk material's, and lack a thin layer's confinement, though a monolayer's are those of the lone sheet. A crystal's have r²SCAN's shift from spin–orbit coupling, which nothing else has, and a glass's lie in the tails of its bands. Against 10 measured levels of dangling bonds at Si and SiC under SiO₂, HSE06 was 0.58 eV off on average (28% of the gap). That failed our check, as it did no better between like cases than predicting no change. On Si its +1/0 levels were on average 0.31 eV too low (28%), and its 0/−1 levels 0.13 eV too high (12%). On SiC those of a C adatom over a second-layer C, which may not be the measured centre, were 2.01 eV too high (62%). Against 46 measured levels of main-group defects in bulk crystals, placed in the middle of such stacks' channels, HSE06 gave a value for 43, and was 0.13 eV off on average (7% of the gap). That missed our marks, but beat predicting no change between like cases. Against 24 measured levels of transition metals placed likewise, HSE06 was 0.18 eV off on average (13% of the gap). That passed our check. Against 7 measured valence offsets of heterojunctions, HSE06 was 0.12 eV off on average (23% of their size). That missed our marks, but beat predicting no change between like cases. HSE06's isotropic hyperfine couplings were a median of 22% from 9 measured ones. That missed our marks, but beat predicting no change between like cases."], "members": [{"member": "2.1 Å into the In₀.₅Ga₀.₅P from interface 1, the (001) interface of GaAs under In₀.₅Ga₀.₅P (at In116, which was bonded to four P)", "note": "In HSE06's charge +3, +2, +1 and 0 a neighbouring P has moved into the vacant site and left its own, which makes another defect. So a level between such a charge and another joins two different defects.", "HSE06": -0.1, "HISS": 0.11, "TASK": -0.24, "r²SCAN": -0.31}, {"member": "4.9 Å into the In₀.₅Ga₀.₅P from interface 1, the (001) interface of GaAs under In₀.₅Ga₀.₅P (at In131, which was bonded to four P)", "note": "In HSE06's charge +3, +2, +1, 0 and −1 a neighbouring P has moved into the vacant site and left its own, which makes another defect. So a level between such a charge and another joins two different defects. In charge −1 the atoms ended in different forms in HSE06 and r²SCAN, so part of their difference is one of structure.", "HSE06": -0.15, "HISS": 0.06, "TASK": -0.31, "r²SCAN": -0.36}], "agreement": {"margin": 0.05, "HISS against HSE06": {"on_each_member's_sign": {"agree": 0, "disagree": 2}, "on_each_pair's_order": {"agree": 0, "disagree": 0, "too_close_to_tell": 1}, "mean_difference": 0.21, "mean_absolute_difference_as_percent_of_the_mean_size": 168.0, "mean_absolute_difference_in_changes_between_members_as_percent_of_their_mean_size": null}, "TASK against HSE06": {"on_each_member's_sign": {"agree": 2, "disagree": 0}, "on_each_pair's_order": {"agree": 0, "disagree": 0, "too_close_to_tell": 1}, "mean_difference": -0.15, "mean_absolute_difference_as_percent_of_the_mean_size": 120.0, "mean_absolute_difference_in_changes_between_members_as_percent_of_their_mean_size": null}, "r²SCAN against HSE06": {"on_each_member's_sign": {"agree": 2, "disagree": 0}, "on_each_pair's_order": {"agree": 0, "disagree": 0, "too_close_to_tell": 1}, "mean_difference": -0.21, "mean_absolute_difference_as_percent_of_the_mean_size": 168.0, "mean_absolute_difference_in_changes_between_members_as_percent_of_their_mean_size": null}}}, {"quantity": "the level +2/+1, in eV over the valence edge of GaAs", "methods_and_checks": ["Plane-wave PAW DFT, with waves that fade out about a cutoff of 510 eV and end at 561, the one k-point (¼, ¼, ¼) and 0.01 eV of Gaussian smearing. The meta-GGA r²SCAN and the screened hybrid HSE06 each relaxed all the atoms, at a fixed lattice. Each cell is a periodic stack of 200 to 350 atoms or so, and a charge's images are corrected for in a model of layered dielectrics. Each charge has the lowest form that a search found near that site with the charge kept at the defect. Where a level lies outside the stack's gap, one of its charges is only metastable, and may lie several eV over a form that gives its carrier to the bands. A layer's band edges are calculated apart, in the same functional on a k-mesh, and lined up by the potential at its inner atoms. They are the bulk material's, and lack a thin layer's confinement, though a monolayer's are those of the lone sheet. A crystal's have r²SCAN's shift from spin–orbit coupling, which nothing else has, and a glass's lie in the tails of its bands. Against 10 measured levels of dangling bonds at Si and SiC under SiO₂, HSE06 was 0.58 eV off on average (28% of the gap). That failed our check, as it did no better between like cases than predicting no change. On Si its +1/0 levels were on average 0.31 eV too low (28%), and its 0/−1 levels 0.13 eV too high (12%). On SiC those of a C adatom over a second-layer C, which may not be the measured centre, were 2.01 eV too high (62%). Against 46 measured levels of main-group defects in bulk crystals, placed in the middle of such stacks' channels, HSE06 gave a value for 43, and was 0.13 eV off on average (7% of the gap). That missed our marks, but beat predicting no change between like cases. Against 24 measured levels of transition metals placed likewise, HSE06 was 0.18 eV off on average (13% of the gap). That passed our check. Against 7 measured valence offsets of heterojunctions, HSE06 was 0.12 eV off on average (23% of their size). That missed our marks, but beat predicting no change between like cases. HSE06's isotropic hyperfine couplings were a median of 22% from 9 measured ones. That missed our marks, but beat predicting no change between like cases."], "members": [{"member": "2.1 Å into the In₀.₅Ga₀.₅P from interface 1, the (001) interface of GaAs under In₀.₅Ga₀.₅P (at In116, which was bonded to four P)", "note": "In HSE06 these two charges are never the lowest together. In HSE06's charge +3, +2, +1 and 0 a neighbouring P has moved into the vacant site and left its own, which makes another defect. So a level between such a charge and another joins two different defects.", "HSE06": -0.34, "HISS": -0.1, "TASK": -0.46, "r²SCAN": -0.5}, {"member": "4.9 Å into the In₀.₅Ga₀.₅P from interface 1, the (001) interface of GaAs under In₀.₅Ga₀.₅P (at In131, which was bonded to four P)", "note": "In HSE06 these two charges are never the lowest together. In HSE06's charge +3, +2, +1, 0 and −1 a neighbouring P has moved into the vacant site and left its own, which makes another defect. So a level between such a charge and another joins two different defects. In charge −1 the atoms ended in different forms in HSE06 and r²SCAN, so part of their difference is one of structure.", "HSE06": -0.37, "HISS": -0.14, "TASK": -0.5, "r²SCAN": -0.54}], "agreement": {"margin": 0.05, "HISS against HSE06": {"on_each_member's_sign": {"agree": 2, "disagree": 0}, "on_each_pair's_order": {"agree": 0, "disagree": 0, "too_close_to_tell": 1}, "mean_difference": 0.235, "mean_absolute_difference_as_percent_of_the_mean_size": 66.2, "mean_absolute_difference_in_changes_between_members_as_percent_of_their_mean_size": null}, "TASK against HSE06": {"on_each_member's_sign": {"agree": 2, "disagree": 0}, "on_each_pair's_order": {"agree": 0, "disagree": 0, "too_close_to_tell": 1}, "mean_difference": -0.125, "mean_absolute_difference_as_percent_of_the_mean_size": 35.2, "mean_absolute_difference_in_changes_between_members_as_percent_of_their_mean_size": null}, "r²SCAN against HSE06": {"on_each_member's_sign": {"agree": 2, "disagree": 0}, "on_each_pair's_order": {"agree": 0, "disagree": 0, "too_close_to_tell": 1}, "mean_difference": -0.165, "mean_absolute_difference_as_percent_of_the_mean_size": 46.5, "mean_absolute_difference_in_changes_between_members_as_percent_of_their_mean_size": null}}}, {"quantity": "the level +1/0, in eV over the valence edge of GaAs", "methods_and_checks": ["Plane-wave PAW DFT, with waves that fade out about a cutoff of 510 eV and end at 561, the one k-point (¼, ¼, ¼) and 0.01 eV of Gaussian smearing. The meta-GGA r²SCAN and the screened hybrid HSE06 each relaxed all the atoms, at a fixed lattice. Each cell is a periodic stack of 200 to 350 atoms or so, and a charge's images are corrected for in a model of layered dielectrics. Each charge has the lowest form that a search found near that site with the charge kept at the defect. Where a level lies outside the stack's gap, one of its charges is only metastable, and may lie several eV over a form that gives its carrier to the bands. A layer's band edges are calculated apart, in the same functional on a k-mesh, and lined up by the potential at its inner atoms. They are the bulk material's, and lack a thin layer's confinement, though a monolayer's are those of the lone sheet. A crystal's have r²SCAN's shift from spin–orbit coupling, which nothing else has, and a glass's lie in the tails of its bands. Against 10 measured levels of dangling bonds at Si and SiC under SiO₂, HSE06 was 0.58 eV off on average (28% of the gap). That failed our check, as it did no better between like cases than predicting no change. On Si its +1/0 levels were on average 0.31 eV too low (28%), and its 0/−1 levels 0.13 eV too high (12%). On SiC those of a C adatom over a second-layer C, which may not be the measured centre, were 2.01 eV too high (62%). Against 46 measured levels of main-group defects in bulk crystals, placed in the middle of such stacks' channels, HSE06 gave a value for 43, and was 0.13 eV off on average (7% of the gap). That missed our marks, but beat predicting no change between like cases. Against 24 measured levels of transition metals placed likewise, HSE06 was 0.18 eV off on average (13% of the gap). That passed our check. Against 7 measured valence offsets of heterojunctions, HSE06 was 0.12 eV off on average (23% of their size). That missed our marks, but beat predicting no change between like cases. HSE06's isotropic hyperfine couplings were a median of 22% from 9 measured ones. That missed our marks, but beat predicting no change between like cases."], "members": [{"member": "2.1 Å into the In₀.₅Ga₀.₅P from interface 1, the (001) interface of GaAs under In₀.₅Ga₀.₅P (at In116, which was bonded to four P)", "note": "In HSE06 these two charges are never the lowest together. In HSE06's charge +3, +2, +1 and 0 a neighbouring P has moved into the vacant site and left its own, which makes another defect. So a level between such a charge and another joins two different defects.", "HSE06": 0.82, "HISS": 1.06, "TASK": 0.71, "r²SCAN": 0.53}, {"member": "4.9 Å into the In₀.₅Ga₀.₅P from interface 1, the (001) interface of GaAs under In₀.₅Ga₀.₅P (at In131, which was bonded to four P)", "note": "In HSE06 these two charges are never the lowest together. In HSE06's charge +3, +2, +1, 0 and −1 a neighbouring P has moved into the vacant site and left its own, which makes another defect. So a level between such a charge and another joins two different defects. In charge −1 the atoms ended in different forms in HSE06 and r²SCAN, so part of their difference is one of structure.", "HSE06": 0.81, "HISS": 1.05, "TASK": 0.69, "r²SCAN": 0.52}, {"member": "7.7 Å into the In₀.₅Ga₀.₅P from interface 2, the (001) interface of In₀.₅Ga₀.₅P under GaAs (at In148, which was bonded to four P)", "note": "In HSE06 these two charges are never the lowest together. Its own record counts from the other face of GaAs, whose edge differs by -0.00 eV in HSE06. In HSE06's charge +1, 0 and −1 a neighbouring P has moved into the vacant site and left its own, which makes another defect. So a level between such a charge and another joins two different defects. In charge −1 the atoms ended in different forms in HSE06 and r²SCAN, so part of their difference is one of structure.", "HSE06": 0.8, "HISS": 1.04, "TASK": 0.69, "r²SCAN": 0.51}], "agreement": {"margin": 0.05, "HISS against HSE06": {"on_each_member's_sign": {"agree": 3, "disagree": 0}, "on_each_pair's_order": {"agree": 0, "disagree": 0, "too_close_to_tell": 3}, "mean_difference": 0.24, "mean_absolute_difference_as_percent_of_the_mean_size": 29.6, "mean_absolute_difference_in_changes_between_members_as_percent_of_their_mean_size": null}, "TASK against HSE06": {"on_each_member's_sign": {"agree": 3, "disagree": 0}, "on_each_pair's_order": {"agree": 0, "disagree": 0, "too_close_to_tell": 3}, "mean_difference": -0.113, "mean_absolute_difference_as_percent_of_the_mean_size": 14.0, "mean_absolute_difference_in_changes_between_members_as_percent_of_their_mean_size": null}, "r²SCAN against HSE06": {"on_each_member's_sign": {"agree": 3, "disagree": 0}, "on_each_pair's_order": {"agree": 0, "disagree": 0, "too_close_to_tell": 3}, "mean_difference": -0.29, "mean_absolute_difference_as_percent_of_the_mean_size": 35.8, "mean_absolute_difference_in_changes_between_members_as_percent_of_their_mean_size": null}}}, {"quantity": "the level +1/−2, in eV over the valence edge of GaAs", "methods_and_checks": ["Plane-wave PAW DFT, with waves that fade out about a cutoff of 510 eV and end at 561, the one k-point (¼, ¼, ¼) and 0.01 eV of Gaussian smearing. The meta-GGA r²SCAN and the screened hybrid HSE06 each relaxed all the atoms, at a fixed lattice. Each cell is a periodic stack of 200 to 350 atoms or so, and a charge's images are corrected for in a model of layered dielectrics. Each charge has the lowest form that a search found near that site with the charge kept at the defect. Where a level lies outside the stack's gap, one of its charges is only metastable, and may lie several eV over a form that gives its carrier to the bands. A layer's band edges are calculated apart, in the same functional on a k-mesh, and lined up by the potential at its inner atoms. They are the bulk material's, and lack a thin layer's confinement, though a monolayer's are those of the lone sheet. A crystal's have r²SCAN's shift from spin–orbit coupling, which nothing else has, and a glass's lie in the tails of its bands. Against 10 measured levels of dangling bonds at Si and SiC under SiO₂, HSE06 was 0.58 eV off on average (28% of the gap). That failed our check, as it did no better between like cases than predicting no change. On Si its +1/0 levels were on average 0.31 eV too low (28%), and its 0/−1 levels 0.13 eV too high (12%). On SiC those of a C adatom over a second-layer C, which may not be the measured centre, were 2.01 eV too high (62%). Against 46 measured levels of main-group defects in bulk crystals, placed in the middle of such stacks' channels, HSE06 gave a value for 43, and was 0.13 eV off on average (7% of the gap). That missed our marks, but beat predicting no change between like cases. Against 24 measured levels of transition metals placed likewise, HSE06 was 0.18 eV off on average (13% of the gap). That passed our check. Against 7 measured valence offsets of heterojunctions, HSE06 was 0.12 eV off on average (23% of their size). That missed our marks, but beat predicting no change between like cases. HSE06's isotropic hyperfine couplings were a median of 22% from 9 measured ones. That missed our marks, but beat predicting no change between like cases."], "members": [{"member": "2.1 Å into the In₀.₅Ga₀.₅P from interface 1, the (001) interface of GaAs under In₀.₅Ga₀.₅P (at In116, which was bonded to four P)", "note": "In HSE06's charge +3, +2, +1 and 0 a neighbouring P has moved into the vacant site and left its own, which makes another defect. So a level between such a charge and another joins two different defects.", "HSE06": 0.65, "HISS": 0.77, "TASK": 0.45, "r²SCAN": 0.37}, {"member": "4.9 Å into the In₀.₅Ga₀.₅P from interface 1, the (001) interface of GaAs under In₀.₅Ga₀.₅P (at In131, which was bonded to four P)", "note": "In HSE06's charge +3, +2, +1, 0 and −1 a neighbouring P has moved into the vacant site and left its own, which makes another defect. So a level between such a charge and another joins two different defects. In charge −1 the atoms ended in different forms in HSE06 and r²SCAN, so part of their difference is one of structure.", "HSE06": 0.67, "HISS": 0.79, "TASK": 0.47, "r²SCAN": 0.39}, {"member": "7.7 Å into the In₀.₅Ga₀.₅P from interface 2, the (001) interface of In₀.₅Ga₀.₅P under GaAs (at In148, which was bonded to four P)", "note": "Its own record counts from the other face of GaAs, whose edge differs by -0.00 eV in HSE06. In HSE06's charge +1, 0 and −1 a neighbouring P has moved into the vacant site and left its own, which makes another defect. So a level between such a charge and another joins two different defects. In charge −1 the atoms ended in different forms in HSE06 and r²SCAN, so part of their difference is one of structure.", "HSE06": 0.68, "HISS": 0.81, "TASK": 0.48, "r²SCAN": 0.4}], "agreement": {"margin": 0.05, "HISS against HSE06": {"on_each_member's_sign": {"agree": 3, "disagree": 0}, "on_each_pair's_order": {"agree": 0, "disagree": 0, "too_close_to_tell": 3}, "mean_difference": 0.123, "mean_absolute_difference_as_percent_of_the_mean_size": 18.5, "mean_absolute_difference_in_changes_between_members_as_percent_of_their_mean_size": null}, "TASK against HSE06": {"on_each_member's_sign": {"agree": 3, "disagree": 0}, "on_each_pair's_order": {"agree": 0, "disagree": 0, "too_close_to_tell": 3}, "mean_difference": -0.2, "mean_absolute_difference_as_percent_of_the_mean_size": 30.0, "mean_absolute_difference_in_changes_between_members_as_percent_of_their_mean_size": null}, "r²SCAN against HSE06": {"on_each_member's_sign": {"agree": 3, "disagree": 0}, "on_each_pair's_order": {"agree": 0, "disagree": 0, "too_close_to_tell": 3}, "mean_difference": -0.28, "mean_absolute_difference_as_percent_of_the_mean_size": 42.0, "mean_absolute_difference_in_changes_between_members_as_percent_of_their_mean_size": null}}}, {"quantity": "the level 0/−1, in eV over the valence edge of GaAs", "methods_and_checks": ["Plane-wave PAW DFT, with waves that fade out about a cutoff of 510 eV and end at 561, the one k-point (¼, ¼, ¼) and 0.01 eV of Gaussian smearing. The meta-GGA r²SCAN and the screened hybrid HSE06 each relaxed all the atoms, at a fixed lattice. Each cell is a periodic stack of 200 to 350 atoms or so, and a charge's images are corrected for in a model of layered dielectrics. Each charge has the lowest form that a search found near that site with the charge kept at the defect. Where a level lies outside the stack's gap, one of its charges is only metastable, and may lie several eV over a form that gives its carrier to the bands. A layer's band edges are calculated apart, in the same functional on a k-mesh, and lined up by the potential at its inner atoms. They are the bulk material's, and lack a thin layer's confinement, though a monolayer's are those of the lone sheet. A crystal's have r²SCAN's shift from spin–orbit coupling, which nothing else has, and a glass's lie in the tails of its bands. Against 10 measured levels of dangling bonds at Si and SiC under SiO₂, HSE06 was 0.58 eV off on average (28% of the gap). That failed our check, as it did no better between like cases than predicting no change. On Si its +1/0 levels were on average 0.31 eV too low (28%), and its 0/−1 levels 0.13 eV too high (12%). On SiC those of a C adatom over a second-layer C, which may not be the measured centre, were 2.01 eV too high (62%). Against 46 measured levels of main-group defects in bulk crystals, placed in the middle of such stacks' channels, HSE06 gave a value for 43, and was 0.13 eV off on average (7% of the gap). That missed our marks, but beat predicting no change between like cases. Against 24 measured levels of transition metals placed likewise, HSE06 was 0.18 eV off on average (13% of the gap). That passed our check. Against 7 measured valence offsets of heterojunctions, HSE06 was 0.12 eV off on average (23% of their size). That missed our marks, but beat predicting no change between like cases. HSE06's isotropic hyperfine couplings were a median of 22% from 9 measured ones. That missed our marks, but beat predicting no change between like cases."], "members": [{"member": "2.1 Å into the In₀.₅Ga₀.₅P from interface 1, the (001) interface of GaAs under In₀.₅Ga₀.₅P (at In116, which was bonded to four P)", "note": "In HSE06 these two charges are never the lowest together. In HSE06's charge +3, +2, +1 and 0 a neighbouring P has moved into the vacant site and left its own, which makes another defect. So a level between such a charge and another joins two different defects.", "HSE06": 0.71, "HISS": 0.61, "TASK": 0.28, "r²SCAN": 0.33}, {"member": "4.9 Å into the In₀.₅Ga₀.₅P from interface 1, the (001) interface of GaAs under In₀.₅Ga₀.₅P (at In131, which was bonded to four P)", "note": "In HSE06 these two charges are never the lowest together. In HSE06's charge +3, +2, +1, 0 and −1 a neighbouring P has moved into the vacant site and left its own, which makes another defect. So a level between such a charge and another joins two different defects. In charge −1 the atoms ended in different forms in HSE06 and r²SCAN, so part of their difference is one of structure.", "HSE06": 0.8, "HISS": 1.01, "TASK": 0.75, "r²SCAN": 0.41}, {"member": "7.7 Å into the In₀.₅Ga₀.₅P from interface 2, the (001) interface of In₀.₅Ga₀.₅P under GaAs (at In148, which was bonded to four P)", "note": "In HSE06 these two charges are never the lowest together. Its own record counts from the other face of GaAs, whose edge differs by -0.00 eV in HSE06. In HSE06's charge +1, 0 and −1 a neighbouring P has moved into the vacant site and left its own, which makes another defect. So a level between such a charge and another joins two different defects. In charge −1 the atoms ended in different forms in HSE06 and r²SCAN, so part of their difference is one of structure.", "HSE06": 0.8, "HISS": 1.01, "TASK": 0.75, "r²SCAN": 0.43}], "agreement": {"margin": 0.05, "HISS against HSE06": {"on_each_member's_sign": {"agree": 3, "disagree": 0}, "on_each_pair's_order": {"agree": 2, "disagree": 0, "too_close_to_tell": 1}, "mean_difference": 0.107, "mean_absolute_difference_as_percent_of_the_mean_size": 22.5, "mean_absolute_difference_in_changes_between_members_as_percent_of_their_mean_size": 344.4}, "TASK against HSE06": {"on_each_member's_sign": {"agree": 3, "disagree": 0}, "on_each_pair's_order": {"agree": 2, "disagree": 0, "too_close_to_tell": 1}, "mean_difference": -0.177, "mean_absolute_difference_as_percent_of_the_mean_size": 22.9, "mean_absolute_difference_in_changes_between_members_as_percent_of_their_mean_size": 422.2}, "r²SCAN against HSE06": {"on_each_member's_sign": {"agree": 3, "disagree": 0}, "on_each_pair's_order": {"agree": 2, "disagree": 0, "too_close_to_tell": 1}, "mean_difference": -0.38, "mean_absolute_difference_as_percent_of_the_mean_size": 49.4, "mean_absolute_difference_in_changes_between_members_as_percent_of_their_mean_size": 22.2}}}, {"quantity": "the level −1/−2, in eV over the valence edge of GaAs", "methods_and_checks": ["Plane-wave PAW DFT, with waves that fade out about a cutoff of 510 eV and end at 561, the one k-point (¼, ¼, ¼) and 0.01 eV of Gaussian smearing. The meta-GGA r²SCAN and the screened hybrid HSE06 each relaxed all the atoms, at a fixed lattice. Each cell is a periodic stack of 200 to 350 atoms or so, and a charge's images are corrected for in a model of layered dielectrics. Each charge has the lowest form that a search found near that site with the charge kept at the defect. Where a level lies outside the stack's gap, one of its charges is only metastable, and may lie several eV over a form that gives its carrier to the bands. A layer's band edges are calculated apart, in the same functional on a k-mesh, and lined up by the potential at its inner atoms. They are the bulk material's, and lack a thin layer's confinement, though a monolayer's are those of the lone sheet. A crystal's have r²SCAN's shift from spin–orbit coupling, which nothing else has, and a glass's lie in the tails of its bands. Against 10 measured levels of dangling bonds at Si and SiC under SiO₂, HSE06 was 0.58 eV off on average (28% of the gap). That failed our check, as it did no better between like cases than predicting no change. On Si its +1/0 levels were on average 0.31 eV too low (28%), and its 0/−1 levels 0.13 eV too high (12%). On SiC those of a C adatom over a second-layer C, which may not be the measured centre, were 2.01 eV too high (62%). Against 46 measured levels of main-group defects in bulk crystals, placed in the middle of such stacks' channels, HSE06 gave a value for 43, and was 0.13 eV off on average (7% of the gap). That missed our marks, but beat predicting no change between like cases. Against 24 measured levels of transition metals placed likewise, HSE06 was 0.18 eV off on average (13% of the gap). That passed our check. Against 7 measured valence offsets of heterojunctions, HSE06 was 0.12 eV off on average (23% of their size). That missed our marks, but beat predicting no change between like cases. HSE06's isotropic hyperfine couplings were a median of 22% from 9 measured ones. That missed our marks, but beat predicting no change between like cases."], "members": [{"member": "2.1 Å into the In₀.₅Ga₀.₅P from interface 1, the (001) interface of GaAs under In₀.₅Ga₀.₅P (at In116, which was bonded to four P)", "note": "In HSE06 these two charges are never the lowest together. In HSE06's charge +3, +2, +1 and 0 a neighbouring P has moved into the vacant site and left its own, which makes another defect. So a level between such a charge and another joins two different defects.", "HSE06": 0.42, "HISS": 0.65, "TASK": 0.37, "r²SCAN": 0.25}, {"member": "4.9 Å into the In₀.₅Ga₀.₅P from interface 1, the (001) interface of GaAs under In₀.₅Ga₀.₅P (at In131, which was bonded to four P)", "note": "In HSE06 these two charges are never the lowest together. In HSE06's charge +3, +2, +1, 0 and −1 a neighbouring P has moved into the vacant site and left its own, which makes another defect. So a level between such a charge and another joins two different defects. In charge −1 the atoms ended in different forms in HSE06 and r²SCAN, so part of their difference is one of structure.", "HSE06": 0.4, "HISS": 0.32, "TASK": -0.03, "r²SCAN": 0.23}, {"member": "7.7 Å into the In₀.₅Ga₀.₅P from interface 2, the (001) interface of In₀.₅Ga₀.₅P under GaAs (at In148, which was bonded to four P)", "note": "In HSE06 these two charges are never the lowest together. Its own record counts from the other face of GaAs, whose edge differs by -0.00 eV in HSE06. In HSE06's charge +1, 0 and −1 a neighbouring P has moved into the vacant site and left its own, which makes another defect. So a level between such a charge and another joins two different defects. In charge −1 the atoms ended in different forms in HSE06 and r²SCAN, so part of their difference is one of structure.", "HSE06": 0.43, "HISS": 0.36, "TASK": 0.01, "r²SCAN": 0.24}], "agreement": {"margin": 0.05, "HISS against HSE06": {"on_each_member's_sign": {"agree": 3, "disagree": 0}, "on_each_pair's_order": {"agree": 0, "disagree": 0, "too_close_to_tell": 3}, "mean_difference": 0.0267, "mean_absolute_difference_as_percent_of_the_mean_size": 30.4, "mean_absolute_difference_in_changes_between_members_as_percent_of_their_mean_size": null}, "TASK against HSE06": {"on_each_member's_sign": {"agree": 1, "disagree": 0, "too_close_to_tell": 2}, "on_each_pair's_order": {"agree": 0, "disagree": 0, "too_close_to_tell": 3}, "mean_difference": -0.3, "mean_absolute_difference_as_percent_of_the_mean_size": 72.0, "mean_absolute_difference_in_changes_between_members_as_percent_of_their_mean_size": null}, "r²SCAN against HSE06": {"on_each_member's_sign": {"agree": 3, "disagree": 0}, "on_each_pair's_order": {"agree": 0, "disagree": 0, "too_close_to_tell": 3}, "mean_difference": -0.177, "mean_absolute_difference_as_percent_of_the_mean_size": 42.4, "mean_absolute_difference_in_changes_between_members_as_percent_of_their_mean_size": null}}}, {"quantity": "the level −2/−3, in eV over the valence edge of GaAs", "methods_and_checks": ["Plane-wave PAW DFT, with waves that fade out about a cutoff of 510 eV and end at 561, the one k-point (¼, ¼, ¼) and 0.01 eV of Gaussian smearing. The meta-GGA r²SCAN and the screened hybrid HSE06 each relaxed all the atoms, at a fixed lattice. Each cell is a periodic stack of 200 to 350 atoms or so, and a charge's images are corrected for in a model of layered dielectrics. Each charge has the lowest form that a search found near that site with the charge kept at the defect. Where a level lies outside the stack's gap, one of its charges is only metastable, and may lie several eV over a form that gives its carrier to the bands. A layer's band edges are calculated apart, in the same functional on a k-mesh, and lined up by the potential at its inner atoms. They are the bulk material's, and lack a thin layer's confinement, though a monolayer's are those of the lone sheet. A crystal's have r²SCAN's shift from spin–orbit coupling, which nothing else has, and a glass's lie in the tails of its bands. Against 10 measured levels of dangling bonds at Si and SiC under SiO₂, HSE06 was 0.58 eV off on average (28% of the gap). That failed our check, as it did no better between like cases than predicting no change. On Si its +1/0 levels were on average 0.31 eV too low (28%), and its 0/−1 levels 0.13 eV too high (12%). On SiC those of a C adatom over a second-layer C, which may not be the measured centre, were 2.01 eV too high (62%). Against 46 measured levels of main-group defects in bulk crystals, placed in the middle of such stacks' channels, HSE06 gave a value for 43, and was 0.13 eV off on average (7% of the gap). That missed our marks, but beat predicting no change between like cases. Against 24 measured levels of transition metals placed likewise, HSE06 was 0.18 eV off on average (13% of the gap). That passed our check. Against 7 measured valence offsets of heterojunctions, HSE06 was 0.12 eV off on average (23% of their size). That missed our marks, but beat predicting no change between like cases. HSE06's isotropic hyperfine couplings were a median of 22% from 9 measured ones. That missed our marks, but beat predicting no change between like cases."], "members": [{"member": "2.1 Å into the In₀.₅Ga₀.₅P from interface 1, the (001) interface of GaAs under In₀.₅Ga₀.₅P (at In116, which was bonded to four P)", "note": "In HSE06's charge +3, +2, +1 and 0 a neighbouring P has moved into the vacant site and left its own, which makes another defect. So a level between such a charge and another joins two different defects.", "HSE06": 0.71, "HISS": 0.97, "TASK": 0.69, "r²SCAN": 0.53}, {"member": "4.9 Å into the In₀.₅Ga₀.₅P from interface 1, the (001) interface of GaAs under In₀.₅Ga₀.₅P (at In131, which was bonded to four P)", "note": "In HSE06 these two charges are never the lowest together. In HSE06's charge +3, +2, +1, 0 and −1 a neighbouring P has moved into the vacant site and left its own, which makes another defect. So a level between such a charge and another joins two different defects. In charge −1 the atoms ended in different forms in HSE06 and r²SCAN, so part of their difference is one of structure.", "HSE06": 0.66, "HISS": 0.92, "TASK": 0.64, "r²SCAN": 0.49}, {"member": "7.7 Å into the In₀.₅Ga₀.₅P from interface 2, the (001) interface of In₀.₅Ga₀.₅P under GaAs (at In148, which was bonded to four P)", "note": "In HSE06 these two charges are never the lowest together. Its own record counts from the other face of GaAs, whose edge differs by -0.00 eV in HSE06. In HSE06's charge +1, 0 and −1 a neighbouring P has moved into the vacant site and left its own, which makes another defect. So a level between such a charge and another joins two different defects. In charge −1 the atoms ended in different forms in HSE06 and r²SCAN, so part of their difference is one of structure.", "HSE06": 0.67, "HISS": 0.92, "TASK": 0.65, "r²SCAN": 0.5}], "agreement": {"margin": 0.05, "HISS against HSE06": {"on_each_member's_sign": {"agree": 3, "disagree": 0}, "on_each_pair's_order": {"agree": 0, "disagree": 0, "too_close_to_tell": 3}, "mean_difference": 0.257, "mean_absolute_difference_as_percent_of_the_mean_size": 37.7, "mean_absolute_difference_in_changes_between_members_as_percent_of_their_mean_size": null}, "TASK against HSE06": {"on_each_member's_sign": {"agree": 3, "disagree": 0}, "on_each_pair's_order": {"agree": 0, "disagree": 0, "too_close_to_tell": 3}, "mean_difference": -0.02, "mean_absolute_difference_as_percent_of_the_mean_size": 2.9, "mean_absolute_difference_in_changes_between_members_as_percent_of_their_mean_size": null}, "r²SCAN against HSE06": {"on_each_member's_sign": {"agree": 3, "disagree": 0}, "on_each_pair's_order": {"agree": 0, "disagree": 0, "too_close_to_tell": 3}, "mean_difference": -0.173, "mean_absolute_difference_as_percent_of_the_mean_size": 25.5, "mean_absolute_difference_in_changes_between_members_as_percent_of_their_mean_size": null}}}, {"quantity": "the formation energy of charge +3, in eV, with atoms exchanged with their elements and the Fermi level at the valence edge of GaAs", "methods_and_checks": ["Plane-wave PAW DFT, with waves that fade out about a cutoff of 510 eV and end at 561, the one k-point (¼, ¼, ¼) and 0.01 eV of Gaussian smearing. The meta-GGA r²SCAN and the screened hybrid HSE06 each relaxed all the atoms, at a fixed lattice. Each cell is a periodic stack of 200 to 350 atoms or so, and a charge's images are corrected for in a model of layered dielectrics. Each charge has the lowest form that a search found near that site with the charge kept at the defect. Where a level lies outside the stack's gap, one of its charges is only metastable, and may lie several eV over a form that gives its carrier to the bands. A layer's band edges are calculated apart, in the same functional on a k-mesh, and lined up by the potential at its inner atoms. They are the bulk material's, and lack a thin layer's confinement, though a monolayer's are those of the lone sheet. A crystal's have r²SCAN's shift from spin–orbit coupling, which nothing else has, and a glass's lie in the tails of its bands. Against 10 measured levels of dangling bonds at Si and SiC under SiO₂, HSE06 was 0.58 eV off on average (28% of the gap). That failed our check, as it did no better between like cases than predicting no change. On Si its +1/0 levels were on average 0.31 eV too low (28%), and its 0/−1 levels 0.13 eV too high (12%). On SiC those of a C adatom over a second-layer C, which may not be the measured centre, were 2.01 eV too high (62%). Against 46 measured levels of main-group defects in bulk crystals, placed in the middle of such stacks' channels, HSE06 gave a value for 43, and was 0.13 eV off on average (7% of the gap). That missed our marks, but beat predicting no change between like cases. Against 24 measured levels of transition metals placed likewise, HSE06 was 0.18 eV off on average (13% of the gap). That passed our check. Against 7 measured valence offsets of heterojunctions, HSE06 was 0.12 eV off on average (23% of their size). That missed our marks, but beat predicting no change between like cases. HSE06's isotropic hyperfine couplings were a median of 22% from 9 measured ones. That missed our marks, but beat predicting no change between like cases."], "members": [{"member": "2.1 Å into the In₀.₅Ga₀.₅P from interface 1, the (001) interface of GaAs under In₀.₅Ga₀.₅P (at In116, which was bonded to four P)", "note": "In HSE06's charge +3, +2, +1 and 0 a neighbouring P has moved into the vacant site and left its own, which makes another defect. So a level between such a charge and another joins two different defects.", "HSE06": 3.23, "HISS": 3.29, "r²SCAN": 3.94}, {"member": "4.9 Å into the In₀.₅Ga₀.₅P from interface 1, the (001) interface of GaAs under In₀.₅Ga₀.₅P (at In131, which was bonded to four P)", "note": "In HSE06's charge +3, +2, +1, 0 and −1 a neighbouring P has moved into the vacant site and left its own, which makes another defect. So a level between such a charge and another joins two different defects. In charge −1 the atoms ended in different forms in HSE06 and r²SCAN, so part of their difference is one of structure.", "HSE06": 3.3, "HISS": 3.38, "r²SCAN": 4.01}], "agreement": {"margin": 0.05, "all methods": {"on_each_member's_sign": {"agree": 2, "disagree": 0}, "on_each_pair's_order": {"agree": 1, "disagree": 0}}, "HISS against HSE06": {"on_each_member's_sign": {"agree": 2, "disagree": 0}, "on_each_pair's_order": {"agree": 1, "disagree": 0}, "mean_difference": 0.07, "mean_absolute_difference_as_percent_of_the_mean_size": 2.1, "mean_absolute_difference_in_changes_between_members_as_percent_of_their_mean_size": 28.6}, "r²SCAN against HSE06": {"on_each_member's_sign": {"agree": 2, "disagree": 0}, "on_each_pair's_order": {"agree": 1, "disagree": 0}, "mean_difference": 0.71, "mean_absolute_difference_as_percent_of_the_mean_size": 21.7, "mean_absolute_difference_in_changes_between_members_as_percent_of_their_mean_size": 0.0}}}, {"quantity": "the formation energy of charge +2, in eV, with atoms exchanged with their elements and the Fermi level at the valence edge of GaAs", "methods_and_checks": ["Plane-wave PAW DFT, with waves that fade out about a cutoff of 510 eV and end at 561, the one k-point (¼, ¼, ¼) and 0.01 eV of Gaussian smearing. The meta-GGA r²SCAN and the screened hybrid HSE06 each relaxed all the atoms, at a fixed lattice. Each cell is a periodic stack of 200 to 350 atoms or so, and a charge's images are corrected for in a model of layered dielectrics. Each charge has the lowest form that a search found near that site with the charge kept at the defect. Where a level lies outside the stack's gap, one of its charges is only metastable, and may lie several eV over a form that gives its carrier to the bands. A layer's band edges are calculated apart, in the same functional on a k-mesh, and lined up by the potential at its inner atoms. They are the bulk material's, and lack a thin layer's confinement, though a monolayer's are those of the lone sheet. A crystal's have r²SCAN's shift from spin–orbit coupling, which nothing else has, and a glass's lie in the tails of its bands. Against 10 measured levels of dangling bonds at Si and SiC under SiO₂, HSE06 was 0.58 eV off on average (28% of the gap). That failed our check, as it did no better between like cases than predicting no change. On Si its +1/0 levels were on average 0.31 eV too low (28%), and its 0/−1 levels 0.13 eV too high (12%). On SiC those of a C adatom over a second-layer C, which may not be the measured centre, were 2.01 eV too high (62%). Against 46 measured levels of main-group defects in bulk crystals, placed in the middle of such stacks' channels, HSE06 gave a value for 43, and was 0.13 eV off on average (7% of the gap). That missed our marks, but beat predicting no change between like cases. Against 24 measured levels of transition metals placed likewise, HSE06 was 0.18 eV off on average (13% of the gap). That passed our check. Against 7 measured valence offsets of heterojunctions, HSE06 was 0.12 eV off on average (23% of their size). That missed our marks, but beat predicting no change between like cases. HSE06's isotropic hyperfine couplings were a median of 22% from 9 measured ones. That missed our marks, but beat predicting no change between like cases."], "members": [{"member": "2.1 Å into the In₀.₅Ga₀.₅P from interface 1, the (001) interface of GaAs under In₀.₅Ga₀.₅P (at In116, which was bonded to four P)", "note": "In HSE06's charge +3, +2, +1 and 0 a neighbouring P has moved into the vacant site and left its own, which makes another defect. So a level between such a charge and another joins two different defects.", "HSE06": 3.36, "HISS": 3.61, "r²SCAN": 3.82}, {"member": "4.9 Å into the In₀.₅Ga₀.₅P from interface 1, the (001) interface of GaAs under In₀.₅Ga₀.₅P (at In131, which was bonded to four P)", "note": "In HSE06's charge +3, +2, +1, 0 and −1 a neighbouring P has moved into the vacant site and left its own, which makes another defect. So a level between such a charge and another joins two different defects. In charge −1 the atoms ended in different forms in HSE06 and r²SCAN, so part of their difference is one of structure.", "HSE06": 3.37, "HISS": 3.63, "r²SCAN": 3.83}], "agreement": {"margin": 0.05, "all methods": {"on_each_member's_sign": {"agree": 2, "disagree": 0}, "on_each_pair's_order": {"agree": 0, "disagree": 0, "too_close_to_tell": 1}}, "HISS against HSE06": {"on_each_member's_sign": {"agree": 2, "disagree": 0}, "on_each_pair's_order": {"agree": 0, "disagree": 0, "too_close_to_tell": 1}, "mean_difference": 0.255, "mean_absolute_difference_as_percent_of_the_mean_size": 7.6, "mean_absolute_difference_in_changes_between_members_as_percent_of_their_mean_size": null}, "r²SCAN against HSE06": {"on_each_member's_sign": {"agree": 2, "disagree": 0}, "on_each_pair's_order": {"agree": 0, "disagree": 0, "too_close_to_tell": 1}, "mean_difference": 0.46, "mean_absolute_difference_as_percent_of_the_mean_size": 13.7, "mean_absolute_difference_in_changes_between_members_as_percent_of_their_mean_size": null}}}, {"quantity": "the formation energy of charge +1, in eV, with atoms exchanged with their elements and the Fermi level at the valence edge of GaAs", "methods_and_checks": ["Plane-wave PAW DFT, with waves that fade out about a cutoff of 510 eV and end at 561, the one k-point (¼, ¼, ¼) and 0.01 eV of Gaussian smearing. The meta-GGA r²SCAN and the screened hybrid HSE06 each relaxed all the atoms, at a fixed lattice. Each cell is a periodic stack of 200 to 350 atoms or so, and a charge's images are corrected for in a model of layered dielectrics. Each charge has the lowest form that a search found near that site with the charge kept at the defect. Where a level lies outside the stack's gap, one of its charges is only metastable, and may lie several eV over a form that gives its carrier to the bands. A layer's band edges are calculated apart, in the same functional on a k-mesh, and lined up by the potential at its inner atoms. They are the bulk material's, and lack a thin layer's confinement, though a monolayer's are those of the lone sheet. A crystal's have r²SCAN's shift from spin–orbit coupling, which nothing else has, and a glass's lie in the tails of its bands. Against 10 measured levels of dangling bonds at Si and SiC under SiO₂, HSE06 was 0.58 eV off on average (28% of the gap). That failed our check, as it did no better between like cases than predicting no change. On Si its +1/0 levels were on average 0.31 eV too low (28%), and its 0/−1 levels 0.13 eV too high (12%). On SiC those of a C adatom over a second-layer C, which may not be the measured centre, were 2.01 eV too high (62%). Against 46 measured levels of main-group defects in bulk crystals, placed in the middle of such stacks' channels, HSE06 gave a value for 43, and was 0.13 eV off on average (7% of the gap). That missed our marks, but beat predicting no change between like cases. Against 24 measured levels of transition metals placed likewise, HSE06 was 0.18 eV off on average (13% of the gap). That passed our check. Against 7 measured valence offsets of heterojunctions, HSE06 was 0.12 eV off on average (23% of their size). That missed our marks, but beat predicting no change between like cases. HSE06's isotropic hyperfine couplings were a median of 22% from 9 measured ones. That missed our marks, but beat predicting no change between like cases."], "members": [{"member": "2.1 Å into the In₀.₅Ga₀.₅P from interface 1, the (001) interface of GaAs under In₀.₅Ga₀.₅P (at In116, which was bonded to four P)", "note": "In HSE06's charge +3, +2, +1 and 0 a neighbouring P has moved into the vacant site and left its own, which makes another defect. So a level between such a charge and another joins two different defects.", "HSE06": 3.02, "HISS": 3.52, "r²SCAN": 3.31}, {"member": "4.9 Å into the In₀.₅Ga₀.₅P from interface 1, the (001) interface of GaAs under In₀.₅Ga₀.₅P (at In131, which was bonded to four P)", "note": "In HSE06's charge +3, +2, +1, 0 and −1 a neighbouring P has moved into the vacant site and left its own, which makes another defect. So a level between such a charge and another joins two different defects. In charge −1 the atoms ended in different forms in HSE06 and r²SCAN, so part of their difference is one of structure.", "HSE06": 3.0, "HISS": 3.49, "r²SCAN": 3.29}, {"member": "7.7 Å into the In₀.₅Ga₀.₅P from interface 2, the (001) interface of In₀.₅Ga₀.₅P under GaAs (at In148, which was bonded to four P)", "note": "Its own record counts from the other face of GaAs, whose edge differs by -0.00 eV in HSE06. In HSE06's charge +1, 0 and −1 a neighbouring P has moved into the vacant site and left its own, which makes another defect. So a level between such a charge and another joins two different defects. In charge −1 the atoms ended in different forms in HSE06 and r²SCAN, so part of their difference is one of structure.", "HSE06": 2.98, "HISS": 3.47, "r²SCAN": 3.27}], "agreement": {"margin": 0.05, "all methods": {"on_each_member's_sign": {"agree": 3, "disagree": 0}, "on_each_pair's_order": {"agree": 0, "disagree": 0, "too_close_to_tell": 3}}, "HISS against HSE06": {"on_each_member's_sign": {"agree": 3, "disagree": 0}, "on_each_pair's_order": {"agree": 0, "disagree": 0, "too_close_to_tell": 3}, "mean_difference": 0.493, "mean_absolute_difference_as_percent_of_the_mean_size": 16.4, "mean_absolute_difference_in_changes_between_members_as_percent_of_their_mean_size": null}, "r²SCAN against HSE06": {"on_each_member's_sign": {"agree": 3, "disagree": 0}, "on_each_pair's_order": {"agree": 0, "disagree": 0, "too_close_to_tell": 3}, "mean_difference": 0.29, "mean_absolute_difference_as_percent_of_the_mean_size": 9.7, "mean_absolute_difference_in_changes_between_members_as_percent_of_their_mean_size": null}}}, {"quantity": "the formation energy of charge 0, in eV, with atoms exchanged with their elements", "methods_and_checks": ["Plane-wave PAW DFT, with waves that fade out about a cutoff of 510 eV and end at 561, the one k-point (¼, ¼, ¼) and 0.01 eV of Gaussian smearing. The meta-GGA r²SCAN and the screened hybrid HSE06 each relaxed all the atoms, at a fixed lattice. Each cell is a periodic stack of 200 to 350 atoms or so, and a charge's images are corrected for in a model of layered dielectrics. Each charge has the lowest form that a search found near that site with the charge kept at the defect. Where a level lies outside the stack's gap, one of its charges is only metastable, and may lie several eV over a form that gives its carrier to the bands. A layer's band edges are calculated apart, in the same functional on a k-mesh, and lined up by the potential at its inner atoms. They are the bulk material's, and lack a thin layer's confinement, though a monolayer's are those of the lone sheet. A crystal's have r²SCAN's shift from spin–orbit coupling, which nothing else has, and a glass's lie in the tails of its bands. Against 10 measured levels of dangling bonds at Si and SiC under SiO₂, HSE06 was 0.58 eV off on average (28% of the gap). That failed our check, as it did no better between like cases than predicting no change. On Si its +1/0 levels were on average 0.31 eV too low (28%), and its 0/−1 levels 0.13 eV too high (12%). On SiC those of a C adatom over a second-layer C, which may not be the measured centre, were 2.01 eV too high (62%). Against 46 measured levels of main-group defects in bulk crystals, placed in the middle of such stacks' channels, HSE06 gave a value for 43, and was 0.13 eV off on average (7% of the gap). That missed our marks, but beat predicting no change between like cases. Against 24 measured levels of transition metals placed likewise, HSE06 was 0.18 eV off on average (13% of the gap). That passed our check. Against 7 measured valence offsets of heterojunctions, HSE06 was 0.12 eV off on average (23% of their size). That missed our marks, but beat predicting no change between like cases. HSE06's isotropic hyperfine couplings were a median of 22% from 9 measured ones. That missed our marks, but beat predicting no change between like cases."], "members": [{"member": "2.1 Å into the In₀.₅Ga₀.₅P from interface 1, the (001) interface of GaAs under In₀.₅Ga₀.₅P (at In116, which was bonded to four P)", "note": "In HSE06's charge +3, +2, +1 and 0 a neighbouring P has moved into the vacant site and left its own, which makes another defect. So a level between such a charge and another joins two different defects.", "HSE06": 3.85, "HISS": 4.58, "r²SCAN": 3.85}, {"member": "4.9 Å into the In₀.₅Ga₀.₅P from interface 1, the (001) interface of GaAs under In₀.₅Ga₀.₅P (at In131, which was bonded to four P)", "note": "In HSE06's charge +3, +2, +1, 0 and −1 a neighbouring P has moved into the vacant site and left its own, which makes another defect. So a level between such a charge and another joins two different defects. In charge −1 the atoms ended in different forms in HSE06 and r²SCAN, so part of their difference is one of structure.", "HSE06": 3.81, "HISS": 4.54, "r²SCAN": 3.8}, {"member": "7.7 Å into the In₀.₅Ga₀.₅P from interface 2, the (001) interface of In₀.₅Ga₀.₅P under GaAs (at In148, which was bonded to four P)", "note": "Its own record counts from the other face of GaAs, whose edge differs by -0.00 eV in HSE06. In HSE06's charge +1, 0 and −1 a neighbouring P has moved into the vacant site and left its own, which makes another defect. So a level between such a charge and another joins two different defects. In charge −1 the atoms ended in different forms in HSE06 and r²SCAN, so part of their difference is one of structure.", "HSE06": 3.78, "HISS": 4.51, "r²SCAN": 3.78}], "agreement": {"margin": 0.05, "all methods": {"on_each_member's_sign": {"agree": 3, "disagree": 0}, "on_each_pair's_order": {"agree": 1, "disagree": 0, "too_close_to_tell": 2}}, "HISS against HSE06": {"on_each_member's_sign": {"agree": 3, "disagree": 0}, "on_each_pair's_order": {"agree": 1, "disagree": 0, "too_close_to_tell": 2}, "mean_difference": 0.73, "mean_absolute_difference_as_percent_of_the_mean_size": 19.1, "mean_absolute_difference_in_changes_between_members_as_percent_of_their_mean_size": null}, "r²SCAN against HSE06": {"on_each_member's_sign": {"agree": 3, "disagree": 0}, "on_each_pair's_order": {"agree": 1, "disagree": 0, "too_close_to_tell": 2}, "mean_difference": -0.00333, "mean_absolute_difference_as_percent_of_the_mean_size": 0.1, "mean_absolute_difference_in_changes_between_members_as_percent_of_their_mean_size": null}}}, {"quantity": "the formation energy of charge −1, in eV, with atoms exchanged with their elements and the Fermi level at the valence edge of GaAs", "methods_and_checks": ["Plane-wave PAW DFT, with waves that fade out about a cutoff of 510 eV and end at 561, the one k-point (¼, ¼, ¼) and 0.01 eV of Gaussian smearing. The meta-GGA r²SCAN and the screened hybrid HSE06 each relaxed all the atoms, at a fixed lattice. Each cell is a periodic stack of 200 to 350 atoms or so, and a charge's images are corrected for in a model of layered dielectrics. Each charge has the lowest form that a search found near that site with the charge kept at the defect. Where a level lies outside the stack's gap, one of its charges is only metastable, and may lie several eV over a form that gives its carrier to the bands. A layer's band edges are calculated apart, in the same functional on a k-mesh, and lined up by the potential at its inner atoms. They are the bulk material's, and lack a thin layer's confinement, though a monolayer's are those of the lone sheet. A crystal's have r²SCAN's shift from spin–orbit coupling, which nothing else has, and a glass's lie in the tails of its bands. Against 10 measured levels of dangling bonds at Si and SiC under SiO₂, HSE06 was 0.58 eV off on average (28% of the gap). That failed our check, as it did no better between like cases than predicting no change. On Si its +1/0 levels were on average 0.31 eV too low (28%), and its 0/−1 levels 0.13 eV too high (12%). On SiC those of a C adatom over a second-layer C, which may not be the measured centre, were 2.01 eV too high (62%). Against 46 measured levels of main-group defects in bulk crystals, placed in the middle of such stacks' channels, HSE06 gave a value for 43, and was 0.13 eV off on average (7% of the gap). That missed our marks, but beat predicting no change between like cases. Against 24 measured levels of transition metals placed likewise, HSE06 was 0.18 eV off on average (13% of the gap). That passed our check. Against 7 measured valence offsets of heterojunctions, HSE06 was 0.12 eV off on average (23% of their size). That missed our marks, but beat predicting no change between like cases. HSE06's isotropic hyperfine couplings were a median of 22% from 9 measured ones. That missed our marks, but beat predicting no change between like cases."], "members": [{"member": "2.1 Å into the In₀.₅Ga₀.₅P from interface 1, the (001) interface of GaAs under In₀.₅Ga₀.₅P (at In116, which was bonded to four P)", "note": "In HSE06's charge +3, +2, +1 and 0 a neighbouring P has moved into the vacant site and left its own, which makes another defect. So a level between such a charge and another joins two different defects.", "HSE06": 4.56, "HISS": 5.19, "r²SCAN": 4.18}, {"member": "4.9 Å into the In₀.₅Ga₀.₅P from interface 1, the (001) interface of GaAs under In₀.₅Ga₀.₅P (at In131, which was bonded to four P)", "note": "In HSE06's charge +3, +2, +1, 0 and −1 a neighbouring P has moved into the vacant site and left its own, which makes another defect. So a level between such a charge and another joins two different defects. In charge −1 the atoms ended in different forms in HSE06 and r²SCAN, so part of their difference is one of structure.", "HSE06": 4.61, "HISS": 5.55, "r²SCAN": 4.22}, {"member": "7.7 Å into the In₀.₅Ga₀.₅P from interface 2, the (001) interface of In₀.₅Ga₀.₅P under GaAs (at In148, which was bonded to four P)", "note": "Its own record counts from the other face of GaAs, whose edge differs by -0.00 eV in HSE06. In HSE06's charge +1, 0 and −1 a neighbouring P has moved into the vacant site and left its own, which makes another defect. So a level between such a charge and another joins two different defects. In charge −1 the atoms ended in different forms in HSE06 and r²SCAN, so part of their difference is one of structure.", "HSE06": 4.58, "HISS": 5.52, "r²SCAN": 4.21}], "agreement": {"margin": 0.05, "all methods": {"on_each_member's_sign": {"agree": 3, "disagree": 0}, "on_each_pair's_order": {"agree": 0, "disagree": 0, "too_close_to_tell": 3}}, "HISS against HSE06": {"on_each_member's_sign": {"agree": 3, "disagree": 0}, "on_each_pair's_order": {"agree": 0, "disagree": 0, "too_close_to_tell": 3}, "mean_difference": 0.837, "mean_absolute_difference_as_percent_of_the_mean_size": 18.3, "mean_absolute_difference_in_changes_between_members_as_percent_of_their_mean_size": null}, "r²SCAN against HSE06": {"on_each_member's_sign": {"agree": 3, "disagree": 0}, "on_each_pair's_order": {"agree": 0, "disagree": 0, "too_close_to_tell": 3}, "mean_difference": -0.38, "mean_absolute_difference_as_percent_of_the_mean_size": 8.3, "mean_absolute_difference_in_changes_between_members_as_percent_of_their_mean_size": null}}}, {"quantity": "the formation energy of charge −2, in eV, with atoms exchanged with their elements and the Fermi level at the valence edge of GaAs", "methods_and_checks": ["Plane-wave PAW DFT, with waves that fade out about a cutoff of 510 eV and end at 561, the one k-point (¼, ¼, ¼) and 0.01 eV of Gaussian smearing. The meta-GGA r²SCAN and the screened hybrid HSE06 each relaxed all the atoms, at a fixed lattice. Each cell is a periodic stack of 200 to 350 atoms or so, and a charge's images are corrected for in a model of layered dielectrics. Each charge has the lowest form that a search found near that site with the charge kept at the defect. Where a level lies outside the stack's gap, one of its charges is only metastable, and may lie several eV over a form that gives its carrier to the bands. A layer's band edges are calculated apart, in the same functional on a k-mesh, and lined up by the potential at its inner atoms. They are the bulk material's, and lack a thin layer's confinement, though a monolayer's are those of the lone sheet. A crystal's have r²SCAN's shift from spin–orbit coupling, which nothing else has, and a glass's lie in the tails of its bands. Against 10 measured levels of dangling bonds at Si and SiC under SiO₂, HSE06 was 0.58 eV off on average (28% of the gap). That failed our check, as it did no better between like cases than predicting no change. On Si its +1/0 levels were on average 0.31 eV too low (28%), and its 0/−1 levels 0.13 eV too high (12%). On SiC those of a C adatom over a second-layer C, which may not be the measured centre, were 2.01 eV too high (62%). Against 46 measured levels of main-group defects in bulk crystals, placed in the middle of such stacks' channels, HSE06 gave a value for 43, and was 0.13 eV off on average (7% of the gap). That missed our marks, but beat predicting no change between like cases. Against 24 measured levels of transition metals placed likewise, HSE06 was 0.18 eV off on average (13% of the gap). That passed our check. Against 7 measured valence offsets of heterojunctions, HSE06 was 0.12 eV off on average (23% of their size). That missed our marks, but beat predicting no change between like cases. HSE06's isotropic hyperfine couplings were a median of 22% from 9 measured ones. That missed our marks, but beat predicting no change between like cases."], "members": [{"member": "2.1 Å into the In₀.₅Ga₀.₅P from interface 1, the (001) interface of GaAs under In₀.₅Ga₀.₅P (at In116, which was bonded to four P)", "note": "In HSE06's charge +3, +2, +1 and 0 a neighbouring P has moved into the vacant site and left its own, which makes another defect. So a level between such a charge and another joins two different defects.", "HSE06": 4.98, "HISS": 5.84, "r²SCAN": 4.43}, {"member": "4.9 Å into the In₀.₅Ga₀.₅P from interface 1, the (001) interface of GaAs under In₀.₅Ga₀.₅P (at In131, which was bonded to four P)", "note": "In HSE06's charge +3, +2, +1, 0 and −1 a neighbouring P has moved into the vacant site and left its own, which makes another defect. So a level between such a charge and another joins two different defects. In charge −1 the atoms ended in different forms in HSE06 and r²SCAN, so part of their difference is one of structure.", "HSE06": 5.01, "HISS": 5.87, "r²SCAN": 4.45}, {"member": "7.7 Å into the In₀.₅Ga₀.₅P from interface 2, the (001) interface of In₀.₅Ga₀.₅P under GaAs (at In148, which was bonded to four P)", "note": "Its own record counts from the other face of GaAs, whose edge differs by -0.00 eV in HSE06. In HSE06's charge +1, 0 and −1 a neighbouring P has moved into the vacant site and left its own, which makes another defect. So a level between such a charge and another joins two different defects. In charge −1 the atoms ended in different forms in HSE06 and r²SCAN, so part of their difference is one of structure.", "HSE06": 5.01, "HISS": 5.88, "r²SCAN": 4.45}], "agreement": {"margin": 0.05, "all methods": {"on_each_member's_sign": {"agree": 3, "disagree": 0}, "on_each_pair's_order": {"agree": 0, "disagree": 0, "too_close_to_tell": 3}}, "HISS against HSE06": {"on_each_member's_sign": {"agree": 3, "disagree": 0}, "on_each_pair's_order": {"agree": 0, "disagree": 0, "too_close_to_tell": 3}, "mean_difference": 0.863, "mean_absolute_difference_as_percent_of_the_mean_size": 17.3, "mean_absolute_difference_in_changes_between_members_as_percent_of_their_mean_size": null}, "r²SCAN against HSE06": {"on_each_member's_sign": {"agree": 3, "disagree": 0}, "on_each_pair's_order": {"agree": 0, "disagree": 0, "too_close_to_tell": 3}, "mean_difference": -0.557, "mean_absolute_difference_as_percent_of_the_mean_size": 11.1, "mean_absolute_difference_in_changes_between_members_as_percent_of_their_mean_size": null}}}, {"quantity": "the formation energy of charge −3, in eV, with atoms exchanged with their elements and the Fermi level at the valence edge of GaAs", "methods_and_checks": ["Plane-wave PAW DFT, with waves that fade out about a cutoff of 510 eV and end at 561, the one k-point (¼, ¼, ¼) and 0.01 eV of Gaussian smearing. The meta-GGA r²SCAN and the screened hybrid HSE06 each relaxed all the atoms, at a fixed lattice. Each cell is a periodic stack of 200 to 350 atoms or so, and a charge's images are corrected for in a model of layered dielectrics. Each charge has the lowest form that a search found near that site with the charge kept at the defect. Where a level lies outside the stack's gap, one of its charges is only metastable, and may lie several eV over a form that gives its carrier to the bands. A layer's band edges are calculated apart, in the same functional on a k-mesh, and lined up by the potential at its inner atoms. They are the bulk material's, and lack a thin layer's confinement, though a monolayer's are those of the lone sheet. A crystal's have r²SCAN's shift from spin–orbit coupling, which nothing else has, and a glass's lie in the tails of its bands. Against 10 measured levels of dangling bonds at Si and SiC under SiO₂, HSE06 was 0.58 eV off on average (28% of the gap). That failed our check, as it did no better between like cases than predicting no change. On Si its +1/0 levels were on average 0.31 eV too low (28%), and its 0/−1 levels 0.13 eV too high (12%). On SiC those of a C adatom over a second-layer C, which may not be the measured centre, were 2.01 eV too high (62%). Against 46 measured levels of main-group defects in bulk crystals, placed in the middle of such stacks' channels, HSE06 gave a value for 43, and was 0.13 eV off on average (7% of the gap). That missed our marks, but beat predicting no change between like cases. Against 24 measured levels of transition metals placed likewise, HSE06 was 0.18 eV off on average (13% of the gap). That passed our check. Against 7 measured valence offsets of heterojunctions, HSE06 was 0.12 eV off on average (23% of their size). That missed our marks, but beat predicting no change between like cases. HSE06's isotropic hyperfine couplings were a median of 22% from 9 measured ones. That missed our marks, but beat predicting no change between like cases."], "members": [{"member": "2.1 Å into the In₀.₅Ga₀.₅P from interface 1, the (001) interface of GaAs under In₀.₅Ga₀.₅P (at In116, which was bonded to four P)", "note": "In HSE06's charge +3, +2, +1 and 0 a neighbouring P has moved into the vacant site and left its own, which makes another defect. So a level between such a charge and another joins two different defects.", "HSE06": 5.69, "HISS": 6.8, "r²SCAN": 4.96}, {"member": "4.9 Å into the In₀.₅Ga₀.₅P from interface 1, the (001) interface of GaAs under In₀.₅Ga₀.₅P (at In131, which was bonded to four P)", "note": "In HSE06's charge +3, +2, +1, 0 and −1 a neighbouring P has moved into the vacant site and left its own, which makes another defect. So a level between such a charge and another joins two different defects. In charge −1 the atoms ended in different forms in HSE06 and r²SCAN, so part of their difference is one of structure.", "HSE06": 5.67, "HISS": 6.79, "r²SCAN": 4.94}, {"member": "7.7 Å into the In₀.₅Ga₀.₅P from interface 2, the (001) interface of In₀.₅Ga₀.₅P under GaAs (at In148, which was bonded to four P)", "note": "Its own record counts from the other face of GaAs, whose edge differs by -0.00 eV in HSE06. In HSE06's charge +1, 0 and −1 a neighbouring P has moved into the vacant site and left its own, which makes another defect. So a level between such a charge and another joins two different defects. In charge −1 the atoms ended in different forms in HSE06 and r²SCAN, so part of their difference is one of structure.", "HSE06": 5.69, "HISS": 6.81, "r²SCAN": 4.95}], "agreement": {"margin": 0.05, "all methods": {"on_each_member's_sign": {"agree": 3, "disagree": 0}, "on_each_pair's_order": {"agree": 0, "disagree": 0, "too_close_to_tell": 3}}, "HISS against HSE06": {"on_each_member's_sign": {"agree": 3, "disagree": 0}, "on_each_pair's_order": {"agree": 0, "disagree": 0, "too_close_to_tell": 3}, "mean_difference": 1.12, "mean_absolute_difference_as_percent_of_the_mean_size": 19.6, "mean_absolute_difference_in_changes_between_members_as_percent_of_their_mean_size": null}, "r²SCAN against HSE06": {"on_each_member's_sign": {"agree": 3, "disagree": 0}, "on_each_pair's_order": {"agree": 0, "disagree": 0, "too_close_to_tell": 3}, "mean_difference": -0.733, "mean_absolute_difference_as_percent_of_the_mean_size": 12.9, "mean_absolute_difference_in_changes_between_members_as_percent_of_their_mean_size": null}}}, {"quantity": "the level +1/−3, in eV over the valence edge of GaAs", "methods_and_checks": ["Plane-wave PAW DFT, with waves that fade out about a cutoff of 510 eV and end at 561, the one k-point (¼, ¼, ¼) and 0.01 eV of Gaussian smearing. The meta-GGA r²SCAN and the screened hybrid HSE06 each relaxed all the atoms, at a fixed lattice. Each cell is a periodic stack of 200 to 350 atoms or so, and a charge's images are corrected for in a model of layered dielectrics. Each charge has the lowest form that a search found near that site with the charge kept at the defect. Where a level lies outside the stack's gap, one of its charges is only metastable, and may lie several eV over a form that gives its carrier to the bands. A layer's band edges are calculated apart, in the same functional on a k-mesh, and lined up by the potential at its inner atoms. They are the bulk material's, and lack a thin layer's confinement, though a monolayer's are those of the lone sheet. A crystal's have r²SCAN's shift from spin–orbit coupling, which nothing else has, and a glass's lie in the tails of its bands. Against 10 measured levels of dangling bonds at Si and SiC under SiO₂, HSE06 was 0.58 eV off on average (28% of the gap). That failed our check, as it did no better between like cases than predicting no change. On Si its +1/0 levels were on average 0.31 eV too low (28%), and its 0/−1 levels 0.13 eV too high (12%). On SiC those of a C adatom over a second-layer C, which may not be the measured centre, were 2.01 eV too high (62%). Against 46 measured levels of main-group defects in bulk crystals, placed in the middle of such stacks' channels, HSE06 gave a value for 43, and was 0.13 eV off on average (7% of the gap). That missed our marks, but beat predicting no change between like cases. Against 24 measured levels of transition metals placed likewise, HSE06 was 0.18 eV off on average (13% of the gap). That passed our check. Against 7 measured valence offsets of heterojunctions, HSE06 was 0.12 eV off on average (23% of their size). That missed our marks, but beat predicting no change between like cases. HSE06's isotropic hyperfine couplings were a median of 22% from 9 measured ones. That missed our marks, but beat predicting no change between like cases."], "members": [{"member": "4.9 Å into the In₀.₅Ga₀.₅P from interface 1, the (001) interface of GaAs under In₀.₅Ga₀.₅P (at In131, which was bonded to four P)", "note": "In HSE06's charge +3, +2, +1, 0 and −1 a neighbouring P has moved into the vacant site and left its own, which makes another defect. So a level between such a charge and another joins two different defects. In charge −1 the atoms ended in different forms in HSE06 and r²SCAN, so part of their difference is one of structure.", "HSE06": 0.67, "HISS": 0.82, "TASK": 0.51, "r²SCAN": 0.41}, {"member": "7.7 Å into the In₀.₅Ga₀.₅P from interface 2, the (001) interface of In₀.₅Ga₀.₅P under GaAs (at In148, which was bonded to four P)", "note": "Its own record counts from the other face of GaAs, whose edge differs by -0.00 eV in HSE06. In HSE06's charge +1, 0 and −1 a neighbouring P has moved into the vacant site and left its own, which makes another defect. So a level between such a charge and another joins two different defects. In charge −1 the atoms ended in different forms in HSE06 and r²SCAN, so part of their difference is one of structure.", "HSE06": 0.68, "HISS": 0.83, "TASK": 0.52, "r²SCAN": 0.42}], "agreement": {"margin": 0.05, "HISS against HSE06": {"on_each_member's_sign": {"agree": 2, "disagree": 0}, "on_each_pair's_order": {"agree": 0, "disagree": 0, "too_close_to_tell": 1}, "mean_difference": 0.15, "mean_absolute_difference_as_percent_of_the_mean_size": 22.2, "mean_absolute_difference_in_changes_between_members_as_percent_of_their_mean_size": null}, "TASK against HSE06": {"on_each_member's_sign": {"agree": 2, "disagree": 0}, "on_each_pair's_order": {"agree": 0, "disagree": 0, "too_close_to_tell": 1}, "mean_difference": -0.16, "mean_absolute_difference_as_percent_of_the_mean_size": 23.7, "mean_absolute_difference_in_changes_between_members_as_percent_of_their_mean_size": null}, "r²SCAN against HSE06": {"on_each_member's_sign": {"agree": 2, "disagree": 0}, "on_each_pair's_order": {"agree": 0, "disagree": 0, "too_close_to_tell": 1}, "mean_difference": -0.26, "mean_absolute_difference_as_percent_of_the_mean_size": 38.5, "mean_absolute_difference_in_changes_between_members_as_percent_of_their_mean_size": null}}}]}